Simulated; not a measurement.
{"formula": "C6H6N2O2", "space_group": "P2_1/c", "property": "electric field gradients and quadrupole couplings", "method": {"name": "r²SCAN+rVV10", "program": "dft", "known_error": "In our tests on 74 crystals, 83 quadrupole couplings of various elements lay typically 10% from the measured ones, and within 25% four times in five, though small ones can be far off."}, "notes": ["The gradients are for atoms at rest. Vzz is the tensor's principal value of largest size. A coupling is the size of eQVzz/h, for the isotope's tabulated quadrupole moment Q (Stone, IAEA, INDC(NDS)-0833, 2021). A site's number counts its element's sites in the structure's order.", "Our tests had no ²H, and no ¹⁴N in a molecule. Where water or a CH₃, NH₃ or NH₄ group turns, a measured coupling is an average, and can be far smaller."], "caution": "The crystal's structure or ground state is in some doubt; see the notes after the results.", "structure": {"cell": {"a": 5.124, "b": 5.291, "c": 10.949, "beta": 106}, "sites": [["C", "4e", 0.0074, 0.0198, 0.1327], ["C", "4e", 0.1902, 0.1327, 0.9475], ["C", "4e", 0.1919, 0.1526, 0.0856], ["H", "4e", 0.0108, 0.0377, 0.2317], ["H", "4e", 0.3988, 0.1811, 0.7508], ["H", "4e", 0.4964, 0.0941, 0.6124], ["O", "4e", 0.3692, 0.2476, 0.4133], ["N", "4e", 0.38, 0.1976, 0.6555]], "relaxed_in": "r²SCAN+rVV10", "starting_structure": "a measured one from the Crystallography Open Database"}, "values": {"sites": {"C1": {"Vzz_1e21_V_per_m2": 0.31, "asymmetry": 0.74}, "C2": {"Vzz_1e21_V_per_m2": 3.75, "asymmetry": 0.56}, "C3": {"Vzz_1e21_V_per_m2": 3.95, "asymmetry": 0.59}, "H1": {"Vzz_1e21_V_per_m2": 2.89, "asymmetry": 0.11, "isotope": "2H", "quadrupole_coupling_size_MHz": 0.199, "highest_NQR_line_MHz": 0.155}, "H2": {"Vzz_1e21_V_per_m2": 2.93, "asymmetry": 0.15, "isotope": "2H", "quadrupole_coupling_size_MHz": 0.203, "highest_NQR_line_MHz": 0.159}, "H3": {"Vzz_1e21_V_per_m2": 3.27, "asymmetry": 0.14, "isotope": "2H", "quadrupole_coupling_size_MHz": 0.226, "highest_NQR_line_MHz": 0.178}, "O": {"Vzz_1e21_V_per_m2": -14.7, "asymmetry": 0.28, "isotope": "17O", "quadrupole_coupling_size_MHz": 9.11, "highest_NQR_line_MHz": 2.69}, "N": {"Vzz_1e21_V_per_m2": -4.36, "asymmetry": 0.5, "Vzz_axis": "at 89° to the line to its nearest atom, an H", "isotope": "14N", "quadrupole_coupling_size_MHz": 2.16, "highest_NQR_line_MHz": 1.89}}}, "ground_state": {"method": "r²SCAN+rVV10", "program": "dft", "energy_above_hull_meV_per_atom": 198, "magnetic_order": "none"}, "notes_on_the_results": {"notes": ["By Löwdin's projections, N's p orbital along the axis of Vzz holds 1.54 electrons, and the two across it 1.31 each on average. These counts move charge from anions to cations, so they compare only between sites with like neighbours, and to about 0.03 electron. In our tests such counts followed large changes of a gradient, but not always those of about 10%.", "The remaining notes are on the crystal's structure and ground state.", "Another structure of this formula, a measured one (COD 2006588) in space group P2_1/c too, made of separate C₆H₆O₂N₂ molecules whose atoms are bonded differently, lies 41 meV per atom below the crystal.", "In our tests on crystals of molecules, so narrow a gap in r²SCAN+rVV10 was typically 25 to 40% narrower than HSE06's, which may itself be too narrow."]}, "run_times": {"this_property": ["r²SCAN+rVV10 single point with electric field gradients (32 atoms, 144 k-points): 9 s on 16 vCPUs (AMD EPYC).", "r²SCAN+rVV10 single point (32 atoms, 144 k-points): 13 s on 16 vCPUs (AMD EPYC).", "Together these used 5.9 vCPU-minutes."]}}